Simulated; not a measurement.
{"material": "Pm-3m Sc₃InN(100) on Pm-3m TaIr₃(100)", "family": "joints between two conductors", "design": {"substrate": "TaIr3", "film": "Sc3InN", "fit": 1}, "method": "One abrupt interface between two stoichiometric slabs in vacuum, at 0 K, with the film strained to the substrate. Indices are on the axes of each space group's standard setting. Each crystal was relaxed beforehand in r²SCAN+rVV10 in VASP. The learned potential PET-MAD ranked its faces and endings, and with D3 chose the arrangement, and but for magnetic metals and some other magnets set the film's thinning and inner displacements and each slab's far face, which DFT holds as they are. r²SCAN+rVV10 in our DFT code (PAW, 480 eV, dipole correction) relaxed up to 6 Å on each side of the interface, and the same atoms of each slab alone, for up to three pairs of endings. The values are those of the pair with the highest work of separation less the cost of its two cuts, which is the potential's less what the bare slabs gain in DFT.", "check_against_measurements": {"summary": "The works were compared with published values for 30 pairs. The 6 pairs of solid elements, whose values rest on estimated surface energies, were 0.27 J/m² off (root mean square), but the 24 of a metal on a carbide, nitride or boride, mostly measured as liquid drops and then raised by 28% (the median by which the solid metals' calculated surface energies exceed their liquids' measured surface tensions), were 1.3 J/m² too high on average, and their differences hardly beat predicting none (1.15 against 1.26 J/m²). The work functions of 41 faces, nearly all of elements, were 0.31 eV off, and 0.11 eV too low on average. Works between other compounds, and the distance, are unchecked. About a fifth of the library was added after this comparison: most of its magnets, ordered alloys and semimetals, every crystal of over 24 atoms, and those with Pr, Nd or a noble gas.", "properties": {"work of separation": {"bar": "missed, with an error in a change of 1.18 J/m², against a bar of 0.45 and 1.44 for predicting no change", "least_change_taken_as_resolved": "1.45 J/m²"}, "contact potential": {"bar": "missed, with an error in a change of 0.41 eV, against a bar of 0.30 and 0.82 for predicting no change", "least_change_taken_as_resolved": "0.45 eV"}}}, "warnings": ["Nothing tests how far the two crystals would react in time, or whether this interface could be grown. Other faces, endings or oxygen contents can give very different values."], "substrate": {"formula": "TaIr3", "space_group": "Pm-3m", "lattice_lengths_A": [3.886, 3.886, 3.886], "face": "(100)", "cells_in_the_ending": 1, "outer_planes_before_relaxing": "Ir₂, TaIr at 1.9 Å", "on_the_relaxed_bare_face": "each element's outermost atom lies at a depth of 0.0 Å for Ir and 1.7 Å for Ta", "bare_work_function_eV": 5.03}, "film": {"formula": "Sc3InN", "space_group": "Pm-3m", "lattice_lengths_A": [4.453, 4.453, 4.453], "face": "(100)", "cells_in_the_ending": 1, "outer_planes_before_relaxing": "Sc₂N, ScIn at 2.2 Å", "on_the_relaxed_bare_face": "each element's outermost atom lies at a depth of 0.0 Å for Sc, 0.1 Å for N and 2.3 Å for In", "note": "The lattice lengths are the unstrained crystal's, and the bare levels the strained film's.", "bare_work_function_eV": 3.35}, "fit": "4 cells of Sc₃InN(100) on 5 of TaIr₃(100), with [001] along [012], in 75.5 Å² and 120 atoms; the film is strained by −2.4% and −2.4% in the plane and +1.9% along its normal", "values": {"work_of_separation_J_per_m2": 4.74, "shortest_distance_across_A": 2.22, "contact_potential_eV": -1.69}, "standard_errors": {}, "definitions": {"work_of_separation_J_per_m2": "The energy to part the interface into two relaxed slabs, with the film still strained.", "shortest_distance_across_A": "The shortest distance between an atom of the substrate and one of the film.", "contact_potential_eV": "The film's work function less the substrate's, on the bare faces that join."}, "search": ["the learned potential PET-MAD, with D3's dispersion, relaxed 32 placings of 4 pairs of endings, and has a work of separation of 4.86 J/m² for this one", "TaIr₃ ends, before relaxing and in one cell of its face, in Ir₂, TaIr at 1.9 Å", "Sc₃InN ends, before relaxing and in one cell of its face, in Sc₂N, ScIn at 2.2 Å"], "other_endings": ["in the same DFT with TaIr₃ ending in TaIr, Ir₂ at 1.9 Å, which ranks 0.78 J/m² behind: contact potential −1.80 eV and work of separation 4.00 J/m², with a bare work function of 5.14 eV for TaIr₃ and N–Ir nearest across (its joined cell's furthest atom, of Sc, moved 0.61 Å)", "in the same DFT with Sc₃InN ending in ScIn, Sc₂N at 2.2 Å, which ranks 0.90 J/m² behind: contact potential −1.40 eV and work of separation 3.85 J/m², with a bare work function of 3.63 eV for Sc₃InN and Sc–Ir nearest across (its joined cell's furthest atom, of Sc, moved 0.54 Å)"], "bonding": "shortest distance across 2.22 Å (N–Ir, the film's atom first); contacts within 1.17 times their covalent radii and 0.7 Å of both atoms' shortest: N–Ir 2.6 per nm² at 2.22 Å, Sc–Ir 26.5 per nm² at 2.59–3.27 Å", "structure": {"cell_A": [[3.886, 7.772, 0.0], [-7.772, 3.886, 0.0], [0.0, 0.0, 38.4]], "symbols": "Ta Ir Ir Ir Ta Ir Ir Ir Ta Ir Ir Ir Ta Ir Ir Ir Ta Ir Ir Ir Ta Ir Ir Ir Ta Ir Ir Ir Ta Ir Ir Ir Ta Ir Ir Ir Ta Ir Ir Ir Ta Ir Ir Ir Ta Ir Ir Ir Ta Ir Ir Ir Ta Ir Ir Ir Ta Ir Ir Ir Sc In Sc Sc N Sc In Sc Sc N Sc In Sc Sc N Sc In Sc Sc N Sc In Sc Sc N Sc In Sc Sc N Sc In Sc Sc N Sc In Sc Sc N Sc In Sc Sc N Sc In Sc Sc N Sc In Sc Sc N Sc In Sc Sc N", "substrate_atoms": 60, "positions_from_the_learned_potential_A": [[-3.88, 3.88, 7.58], [-1.94, 5.82, 7.57], [-3.88, 5.82, 9.46], [-1.94, 3.89, 9.46], [-3.89, 3.89, 11.46], [-1.94, 5.83, 11.42], [-3.88, 5.83, 13.35], [-1.94, 3.89, 13.33], [-3.85, 3.9, 15.36], [-1.93, 5.78, 15.31], [-3.88, 5.87, 17.16], [-1.94, 3.89, 17.36], [-3.88, 7.77, 7.58], [-1.94, 9.71, 7.57], [-3.88, 9.71, 9.46], [-1.94, 7.77, 9.46], [-3.89, 7.77, 11.46], [-1.94, 9.71, 11.42], [-3.89, 9.71, 13.33], [-1.94, 7.76, 13.36], [-3.9, 7.81, 15.36], [-2.0, 9.7, 15.31], [-3.89, 9.71, 17.36], [-1.99, 7.73, 17.16], [-7.77, 3.88, 7.58], [-5.83, 5.82, 7.57], [0.0, 1.94, 9.46], [-5.83, 3.89, 9.46], [-3.89, 11.66, 11.46], [-5.83, 5.83, 11.42], [0.0, 1.94, 13.35], [-5.82, 3.89, 13.35], [-3.88, 11.63, 15.36], [-5.83, 5.83, 15.32], [-0.01, 1.91, 17.16], [-5.79, 3.87, 17.16], [0.01, 3.88, 7.58], [1.95, 5.82, 7.57], [0.0, 5.82, 9.46], [-5.83, 7.77, 9.46], [0.0, 3.89, 11.46], [1.94, 5.83, 11.42], [0.01, 5.83, 13.36], [1.94, 3.89, 13.35], [-0.03, 3.88, 15.35], [1.99, 5.84, 15.31], [0.04, 5.78, 17.16], [1.91, 3.9, 17.16], [0.01, 7.77, 7.58], [-1.94, 1.94, 7.57], [0.0, 9.71, 9.46], [1.94, 7.77, 9.46], [0.0, 7.77, 11.46], [-1.94, 1.94, 11.42], [-0.01, 9.71, 13.36], [1.94, 7.78, 13.36], [-0.0, 7.77, 15.4], [-1.96, 2.0, 15.31], [-3.93, 1.99, 17.16], [1.99, 7.81, 17.17], [-0.0, 7.77, 30.83], [-2.92, 6.8, 30.75], [-1.94, 8.75, 28.62], [-0.97, 5.83, 28.61], [0.0, 7.77, 28.59], [0.0, 7.78, 26.35], [-2.91, 6.8, 26.32], [-1.94, 8.75, 24.1], [-0.97, 5.83, 24.1], [-0.0, 7.77, 24.1], [0.0, 7.78, 21.8], [-2.92, 6.8, 21.9], [-1.69, 9.17, 19.31], [-1.39, 6.09, 19.31], [-0.0, 7.77, 19.82], [-1.95, 3.89, 30.83], [-4.86, 2.92, 30.75], [-3.88, 4.86, 28.62], [-2.91, 1.94, 28.61], [-1.94, 3.88, 28.59], [-1.94, 3.89, 26.35], [-4.86, 2.92, 26.32], [-3.89, 4.86, 24.1], [-2.91, 1.95, 24.1], [-1.94, 3.89, 24.1], [-1.94, 3.89, 21.69], [-4.86, 2.92, 21.9], [-4.14, 4.44, 19.28], [-2.5, 1.7, 19.31], [-1.94, 3.89, 19.6], [-3.89, 9.72, 30.83], [0.97, 4.86, 30.75], [1.95, 6.8, 28.62], [-4.86, 7.77, 28.61], [-3.89, 9.71, 28.59], [-3.88, 9.72, 26.35], [0.97, 4.86, 26.32], [1.94, 6.8, 24.1], [-4.86, 7.77, 24.1], [-3.89, 9.72, 24.1], [-3.88, 9.72, 21.69], [0.97, 4.86, 21.9], [1.69, 6.39, 19.31], [-4.44, 7.51, 19.29], [-3.89, 9.72, 19.6], [-5.83, 5.83, 30.83], [-0.98, 0.97, 30.75], [0.0, 2.92, 28.62], [-6.8, 3.89, 28.61], [-5.83, 5.83, 28.59], [-5.83, 5.83, 26.35], [-0.97, 0.97, 26.32], [-0.0, 2.92, 24.1], [-6.8, 3.89, 24.1], [-5.83, 5.83, 24.1], [-5.83, 5.83, 21.8], [-0.97, 0.97, 21.9], [0.26, 3.35, 19.28], [-7.22, 4.15, 19.28], [-5.83, 5.83, 19.83]], "relaxed_positions_A": [[-3.88, 3.88, 7.58], [-1.94, 5.82, 7.57], [-3.88, 5.82, 9.46], [-1.94, 3.89, 9.46], [-3.89, 3.89, 11.46], [-1.94, 5.83, 11.42], [-3.88, 5.83, 13.35], [-1.94, 3.89, 13.34], [-3.86, 3.89, 15.36], [-1.93, 5.78, 15.32], [-3.89, 5.87, 17.17], [-1.94, 3.89, 17.35], [-3.88, 7.77, 7.58], [-1.94, 9.71, 7.57], [-3.88, 9.71, 9.46], [-1.94, 7.77, 9.46], [-3.89, 7.77, 11.46], [-1.94, 9.71, 11.42], [-3.89, 9.71, 13.34], [-1.94, 7.77, 13.36], [-3.89, 7.8, 15.36], [-1.99, 9.7, 15.32], [-3.89, 9.71, 17.35], [-1.98, 7.73, 17.17], [-7.77, 3.88, 7.58], [-5.83, 5.82, 7.57], [0.0, 1.94, 9.46], [-5.83, 3.89, 9.46], [-3.89, 11.66, 11.46], [-5.83, 5.83, 11.42], [-0.0, 1.94, 13.35], [-5.83, 3.88, 13.35], [-3.88, 11.63, 15.36], [-5.83, 5.83, 15.29], [0.0, 1.9, 17.17], [-5.79, 3.89, 17.17], [0.01, 3.88, 7.58], [1.95, 5.82, 7.57], [0.0, 5.82, 9.46], [-5.83, 7.77, 9.46], [0.0, 3.89, 11.46], [1.94, 5.83, 11.42], [0.0, 5.83, 13.36], [1.94, 3.89, 13.35], [-0.03, 3.88, 15.36], [1.99, 5.84, 15.32], [0.04, 5.79, 17.17], [1.9, 3.88, 17.17], [0.01, 7.77, 7.58], [-1.94, 1.94, 7.57], [0.0, 9.71, 9.46], [1.94, 7.77, 9.46], [0.0, 7.77, 11.46], [-1.94, 1.94, 11.42], [-0.0, 9.72, 13.36], [1.94, 7.77, 13.36], [-0.0, 7.77, 15.4], [-1.95, 1.99, 15.32], [-3.92, 1.98, 17.17], [1.98, 7.81, 17.17], [-0.0, 7.77, 30.85], [-2.92, 6.8, 30.77], [-1.94, 8.74, 28.64], [-0.97, 5.83, 28.63], [0.0, 7.77, 28.61], [0.0, 7.77, 26.37], [-2.91, 6.8, 26.34], [-1.94, 8.74, 24.12], [-0.97, 5.83, 24.12], [0.0, 7.77, 24.12], [0.0, 7.77, 21.83], [-2.91, 6.8, 21.93], [-1.7, 9.16, 19.33], [-1.39, 6.07, 19.33], [0.0, 7.77, 19.83], [-1.94, 3.89, 30.85], [-4.86, 2.92, 30.77], [-3.88, 4.86, 28.64], [-2.91, 1.94, 28.63], [-1.94, 3.88, 28.61], [-1.94, 3.89, 26.37], [-4.86, 2.91, 26.34], [-3.89, 4.86, 24.12], [-2.91, 1.94, 24.12], [-1.94, 3.89, 24.12], [-1.94, 3.89, 21.69], [-4.86, 2.91, 21.93], [-4.15, 4.44, 19.31], [-2.5, 1.7, 19.33], [-1.94, 3.89, 19.57], [-3.89, 9.71, 30.85], [0.97, 4.86, 30.77], [1.95, 6.8, 28.64], [-4.86, 7.77, 28.63], [-3.89, 9.71, 28.61], [-3.88, 9.72, 26.37], [0.97, 4.86, 26.34], [1.94, 6.8, 24.12], [-4.86, 7.77, 24.12], [-3.89, 9.72, 24.12], [-3.89, 9.72, 21.69], [0.97, 4.86, 21.93], [1.7, 6.38, 19.33], [-4.43, 7.5, 19.31], [-3.89, 9.72, 19.57], [-5.83, 5.83, 30.85], [-0.98, 0.97, 30.77], [0.0, 2.91, 28.64], [-6.8, 3.88, 28.63], [-5.83, 5.83, 28.61], [-5.83, 5.83, 26.37], [-0.97, 0.97, 26.34], [0.0, 2.92, 24.12], [-6.8, 3.89, 24.12], [-5.83, 5.83, 24.12], [-5.83, 5.83, 21.85], [-0.97, 0.97, 21.93], [0.27, 3.34, 19.31], [-7.22, 4.15, 19.31], [-5.83, 5.83, 19.88]], "largest_force_eV_per_A": 0.014}, "run_times": ["structure search with the learned potential PET-MAD and D3 (120 atoms): 127 s on 16 vCPUs (Intel Xeon).", "r²SCAN+rVV10 relaxation of a slab in our DFT code, 7 runs (60 to 120 atoms): 52 to 747 s each on 16 vCPUs (AMD EPYC, Intel Xeon).", "r²SCAN+rVV10 single point of a slab in our DFT code, 7 runs (60 to 120 atoms): 44 to 453 s each on 16 vCPUs (AMD EPYC, Intel Xeon)."]}